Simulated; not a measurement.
{"formula": "PdIn2Ga3", "space_group": "P6_3/mmc", "property": "Bader charges", "method": {"name": "r²SCAN, with Bader's analysis of the density", "program": "our DFT code", "known_error": "In our tests on over 100 crystals, our DFT code's and VASP's mean charges of an element differed by 0.01 e in the median, and by about 0.3 e at most, in perchlorates, where our DFT code's match a calculation with all the electrons."}, "notes": ["A Bader charge is not an oxidation state: in a salt it's usually smaller, and in an alloy it also counts how the atoms share the space.", "Our own script averages the atoms' charges, and gives any maximum of the density on a bond between two like atoms of a non-metal or metalloid to those atoms.", "Electrons between the atoms, as in an electride, count as an atom's unless the density has a maximum there."], "values": {"mean_charges_e": {"Pd": -0.66, "In": 0.33, "Ga": 0.0}, "mean_basin_volumes_Å3": {"Pd": 20.2, "In": 21.3, "Ga": 17.0}}, "structure": {"cell": {"a": 5.416, "c": 8.965}, "sites": [["Pd", "2a", 0, 0, 0], ["In", "4f", "1/3", "2/3", 0.0656], ["Ga", "6h", 0.8323, 0.6646, 0.25]], "relaxed_in": "r²SCAN", "starting_structure": "a calculated one from the Alexandria database"}, "ground_state": {"method": "r²SCAN", "program": "our DFT code", "energy_above_hull_meV_per_atom": 155, "magnetic_order": "none"}, "run_times": {"this_property": ["Our DFT code, r²SCAN single point with Bader charges (12 atoms, 486 k-points): 28 s on 4 vCPUs (AMD EPYC)."]}}